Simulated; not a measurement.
{"formula": "MnVSe4", "space_group": "P2/m", "property": "plasma frequency and Fermi velocity", "method": {"name": "r²SCAN+rVV10", "program": "The DFT code and BoltzTraP2 26.3.1", "known_error": "In our tests on 28 metals, its plasma frequencies missed the measured ones by 13% in the median and were mostly too high, most of all in the magnets Fe and FeSn, at 1.7 and 2.6 times the measured."}, "notes": ["BoltzTraP2 interpolated the bands from 462 irreducible k-points. The sums over the Fermi surface are at 300 K, without spin–orbit coupling. The plasma frequency is Drude's, unscreened. All electrons are taken to have one mean free path λ, which isn't calculated. Correlations that make electrons heavier are left out.", "These are the figures of the magnetic order that is given, and can change much with that order.", "The remaining notes are on the crystal's structure and ground state.", "Without a U, r²SCAN+rVV10 can turn an insulating sulfide or selenide with moments into a metal, as r²SCAN did GaV₄S₈ in our tests, though most such metals had no gap in HSE06 either.", "r²SCAN+rVV10 can give a metal moments that are too large, or that the real one lacks, and can choose the wrong order."], "caution": "The crystal's structure or ground state is in some doubt; see the notes after the results.", "values": {"plasma_frequency_eV": 2.25, "rms_fermi_velocity_1e5_m_per_s": 3.32, "resistivity_times_mean_free_path_1e-16_ohm_m2": 35.4, "lowest_plasma_frequency_eV": 1.79, "highest_plasma_frequency_eV": 2.53, "resistivity_times_mean_free_path_along_best_axis_1e-16_ohm_m2": 27.9, "resistivity_times_mean_free_path_along_worst_axis_1e-16_ohm_m2": 58.2, "spin_polarisation_of_current_percent": 25}, "structure": {"cell": {"a": 6.163, "b": 3.464, "c": 5.835, "beta": 89.46}, "sites": [["Mn", "1a", 0, 0, 0], ["V", "1e", 0.5, 0.5, 0], ["Se", "2m", 0.3321, 0, 0.7495], ["Se", "2n", 0.1632, 0.5, 0.2455]], "relaxed_in": "r²SCAN+rVV10", "starting_structure": "a calculated one from the Alexandria database"}, "ground_state": {"method": "r²SCAN+rVV10", "program": "dft", "energy_above_hull_meV_per_atom": 8, "magnetic_order": "ferromagnetic", "kind_of_order_is_decided_in_this_method": false}, "notes_on_the_results": {"notes": ["The plasma frequency is 2.53 eV along b, 2.35 along a and 1.79 along c, with a root mean square of 2.25.", "The resistivity times λ is 27.9 × 10⁻¹⁶ Ω m² along b, 31.5 at 2° from a and 58.2 at 2° from the normal to the ab plane, with a harmonic mean of 35.4.", "The mean plasma frequency is 1.78 eV for the majority spin and 1.37 eV for the minority spin, which add in squares. In these sums the two spins have 0.30 and 0.07 states per eV and atom, with root-mean-square velocities of 2.91 and 4.75 × 10⁵ m/s. With one relaxation time, the current's spin polarisation is 25%, in favour of the majority spin.", "The remaining notes are on the crystal's structure and ground state.", "The crystal's relaxation moved far from the starting structure.", "The magnetic order is undecided, since the lowest states are too close to rank with confidence."]}, "run_times": {"this_property": ["r²SCAN+rVV10 single point with band energies, 3 runs (6 atoms, 672 k-points, spin-polarised): from 18 s (bands at 320 k-points) to 37 s (bands at 462 k-points) on 16 vCPUs, summing to 76 s.", "BoltzTraP2, band interpolation and Boltzmann transport, 2 runs (6 atoms, 8 bands): 4 s (168 irreducible k-points) and 5 s (462 irreducible k-points) on 4 vCPUs (Intel Xeon).", "Together these used 21 vCPU-minutes."]}}